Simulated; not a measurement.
{"formula": "AgInSn", "space_group": "Cm", "property": "relaxed structure and formation energy", "method": {"name": "r²SCAN", "program": "dft", "known_error": "On alloys and other crystals with few anions or none in our tests, it missed measured formation enthalpies by 0.05 eV per atom and volumes by 1.5% on average. Its competing phases and elements may have used any of our builds. Put on one zero, their energies agreed within 0.13 meV per atom in nine of ten, but about one magnetic run in fifty ended in another state."}, "notes": ["The values with spin–orbit coupling rest on a further run, with no atom moved. All the others leave it out.", "The hull is built from a list of measured and predicted phases of these elements, in the same method. Most of those were relaxed by a learned potential and then loosely by DFT, which in a few left the potential's cell as it was.", "In our tests the cohesive energies of 22 transition metals missed by 0.4 eV per atom on average, and a compound carries its elements' errors in proportion.", "The states at the Fermi level are averaged over about 0.1 eV.", "A label such as Ag1 counts that element's sites, in the structure's order.", "The formation energy is relative to fcc Ag, tetragonal In and grey Sn.", "r²SCAN puts grey tin, the reference for Sn, about 0.1 eV per atom too far below white tin, the metal (against the real difference in Mehl et al., arXiv:2010.07168). So a metal's formation energy can be about 0.1 eV too high for each Sn atom, as our fit to measured intermetallics also finds, with a wide scatter. That changes its energy above the hull only where elemental Sn is a competing phase."], "values": {"formation_energy_eV_per_atom": 0.048, "energy_above_hull_meV_per_atom": 89, "cohesive_energy_eV_per_atom": 2.79, "band_gap_eV": 0.0, "states_at_fermi_level_per_eV_per_atom": 0.29, "unenhanced_sommerfeld_coefficient_mJ_per_K2_per_mol_of_atoms": 0.68, "density_g_per_cm3": 7.84, "volume_Å3_per_atom": 24.11, "magnetic_order": "none", "formation_energy_with_spin_orbit_eV_per_atom": 0.049, "band_gap_with_spin_orbit_eV": 0.0, "states_at_fermi_level_with_spin_orbit_per_eV_per_atom": 0.29, "dimensions_of_bonding": 3, "is_polar": true, "nearest_neighbours_Å": {"Ag–Ag": 2.81, "Ag–In": 2.82, "Ag–Sn": 2.85}, "neighbours": {"Ag1": "1 Ag at 2.81 Å, 5 In (1 at 2.82, 2 at 2.88 and 2 at 3.03 Å) and 3 Sn (1 at 2.88 and 2 at 3.00 Å)", "Ag2": "1 Ag at 2.81 Å, 5 Sn (2 at 2.85, 1 at 2.90 and 2 at 3.03 Å) and 3 In (1 at 2.97 and 2 at 3.15 Å)", "In1": "3 Ag (2 at 2.88 and 1 at 2.97 Å), 3 Sn (1 at 2.93 and 2 at 3.13 Å) and 3 In (1 at 3.45 and 2 at 3.67 Å) [1 more Sn at 3.64 Å]", "In2": "5 Ag (1 at 2.82, 2 at 3.03 and 2 at 3.15 Å), 3 Sn (1 at 3.14 and 2 at 3.45 Å) and 3 In (1 at 3.45 and 2 at 3.67 Å)", "Sn1": "5 Ag (1 at 2.90, 2 at 3.00 and 2 at 3.03 Å), 3 In (1 at 3.14 and 2 at 3.45 Å) and 1 Sn at 3.43 Å", "Sn2": "3 Ag (2 at 2.85 and 1 at 2.88 Å), 3 In (1 at 2.93 and 2 at 3.13 Å) and 1 Sn at 3.43 Å"}, "lowest_mixture_of_other_formulas": [{"formula": "AgIn2", "space_group": "Fm-3m", "share_of_atoms": 0.4, "formation_energy_eV_per_atom": -0.066, "structure_is_by_analogy": true}, {"formula": "Sn", "share_of_atoms": 0.333}, {"formula": "Ag3In", "space_group": "Pmmn", "share_of_atoms": 0.267, "formation_energy_eV_per_atom": -0.054, "structure_is_by_analogy": true}], "energy_above_that_mixture_meV_per_atom": 89}, "structure": {"cell": {"a": 9.703, "b": 4.414, "c": 7.994, "beta": 122.31}, "sites": [["Ag", "2a", 0, 0, 0], ["Ag", "2a", 0.2996, 0, 0.3663], ["In", "2a", 0.3143, 0, 0.7465], ["In", "2a", 0.7341, 0, 0.0515], ["Sn", "2a", 0.5568, 0, 0.2847], ["Sn", "2a", 0.9699, 0, 0.6209]], "relaxed_in": "r²SCAN", "before_relaxation": {"source": "a calculated one from the Alexandria database", "space_group": "P1", "cell": {"a": 4.361, "b": 5.409, "c": 7.118, "alpha": 77.49, "beta": 72.75, "gamma": 67.99}, "sites": [["Ag", "1a", 0, 0, 0], ["Ag", "1a", 0.2831, 0.7761, 0.6394], ["In", "1a", 0.3139, 0.1253, 0.2547], ["In", "1a", 0.7247, 0.5817, 0.9569], ["Sn", "1a", 0.5536, 0.1872, 0.7029], ["Sn", "1a", 0.9598, 0.6681, 0.3857]]}}, "notes_on_the_results": {"notes": ["DFT reaches this structure both by itself and after a learned potential has taken the relaxation's first steps. No distortion of lower symmetry was looked for, except any that an order of spins or orbitals brings, so the crystal may be unstable against one.", "The crystal's relaxation began in space group P1 with 6 atoms in the primitive cell, and ended within 0.03 Å of the higher symmetry of space group Cm.", "The AgIn₂ in the mixture lies 19 meV per atom below a measured form, which is in space group I4/mcm (COD 1509415).", "Another structure of this formula, one from Alexandria in space group Ima2, is level with the crystal, and its volume is about 5% smaller.", "No lower state came from starting with parallel spins."]}, "run_times": {"relaxation_and_ground_state": ["The learned potential PET-MAD, first guess at the structure, which DFT may not use (6 atoms): 9 s on 4 vCPUs (Intel Xeon).", "r²SCAN single point, 3 runs (6 atoms): from 21 s (75 k-points, spin-polarised) to 37 s (256 k-points, light settings) on 4 vCPUs (Intel Xeon), summing to 79 s.", "r²SCAN single point, 2 runs (6 atoms, 256 k-points, spin-polarised, light settings): 6 to 23 s each on 16 vCPUs.", "r²SCAN relaxation, 3 runs (6 atoms): from 12 s (96 k-points, 6 steps) to 85 s (660 k-points, 7 steps) on 16 vCPUs, summing to 2.0 min.", "r²SCAN single point with band energies (6 atoms, 360 k-points, bands at 874 k-points): 27 s on 16 vCPUs (Intel Xeon).", "r²SCAN single point with density of states (6 atoms, 140 k-points, 1,120-point k-mesh for the density of states): 17 s on 16 vCPUs (AMD EPYC).", "r²SCAN+SOC single point with density of states (6 atoms, 140 k-points, 1,120-point k-mesh for the density of states): 2.2 min on 16 vCPUs (Intel Xeon).", "Together these used 94 vCPU-minutes."]}}